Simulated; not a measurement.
{"material": "A free film of polar orthorhombic (Pca2₁) HfO2 with (001) faces, 6 layers of cations thick, at its crystal's own lattice, with 2 × (H2O taken up) on each face of the cell", "series": ["A free film of polar orthorhombic (Pca2₁) HfO2 with (001) faces, 6 layers of cations thick, at its crystal's own lattice, with both faces ended alike. What changes is the ending.", "A free film of polar orthorhombic (Pca2₁) HfO2 with (001) faces, 6 layers of cations thick, at its crystal's own lattice, with 2 × (H2O taken up) on each face of the cell. What changes is what cancels the polarisation's bound charge.", "A free film of HfO2 with faces that come from the fluorite cube's {100}, 6 layers of cations thick, at its crystal's own lattice, with 2 × (H2O taken up) on each face of the cell. What changes is the phase and its face.", "A free film of polar orthorhombic (Pca2₁) HfO2 with (001) faces, 6 layers of cations thick, at its crystal's own lattice, with n × (H2O taken up) on each face of the cell. What changes is the number n.", "A free film of a compound in the phase polar orthorhombic (Pca2₁) with (001) faces, 6 layers of cations thick, at its crystal's own lattice, with 2 × (H2O taken up) on each face of the cell. What changes is the compound.", "A free film of polar orthorhombic (Pca2₁) HfO2 with (001) faces, at its crystal's own lattice, with 2 × (H2O taken up) on each face of the cell. What changes is the thickness."], "method": "Plane-wave PAW DFT in VASP 6.6.1, with static nuclei and a 600 eV cutoff, on a neutral periodic film of Hf12O28H8 with 14 Å of vacuum and a dipole correction. It was cut from the crystal's r²SCAN+rVV10 structure (indexed on a cell of 5.225, 5.015 and 5.038 Å at 90.0°, 90.0° and 90.0°), with a face of 5.015 × 5.225 Å at 90.0°. Energies are on a 2×2 k-mesh that is shifted off Γ. Levels are on a 2×2 one with Γ, which can miss a band's edge, and so are HSE06's energies, as differences from r²SCAN+rVV10's. One-shot HSE06 is HSE06's energy and levels on r²SCAN+rVV10's orbitals, without self-consistency. There is no vibrational energy, substrate or electrode. The learned potential PET-MAD, with an electrostatic term of ours, relaxed 1086 arrangements of a face on 1 cut of the crystal, with the inside held, and then 90 whole films. It also relaxed 3 starts made from the forms that like films take at another thickness or strain, in a smaller cell or in a like compound. This film comes from such a start. With steps from PET-MAD, r²SCAN+rVV10 relaxed 9 structures, and this is the lowest. The others ended +0.13, +0.13, +0.13, +0.13, +0.14, +0.22, +0.84 and +0.84 eV from it. One that only DFT keeps may have little or no barrier against leaving its phase. No larger cell was searched, and no other phase unless this film or a like one fell into it. Every atom was free, with no symmetry. The other functionals' values are single points on that structure and on its crystal's. By our own marks, a film keeps its phase if at most a twentieth of its middle layers' bonds break, as few are new, and as vectors they lie within 0.35 Å of the crystal's on average. A bond that moves by over 1.2 Å counts as broken.", "known_errors": ["r²SCAN+rVV10's adsorption energies of water, with no vibrations, against 10 heats measured on oxides' powders: 39% off on average (our mark is 25%), and 10 are too large in size; the changes between them are 59% off (mark 50%), and 26 of 33 go the right way. This missed our marks.", "r²SCAN+rVV10's adsorption energies of water and ammonia, with no vibrations, against 6 from thermal desorption off single faces of TiO2 and MgO: 24% off on average (our mark is 25%), and 5 are too large in size; the changes between them are 40% off (mark 50%), and 6 of 6 go the right way. This met our marks.", "r²SCAN+rVV10's surface energies with water, against 7 measured on powders: 62% off on average (our mark is 25%), and 0 are too large in size; the changes between them are 92% off (mark 50%), and 13 of 17 go the right way. This missed our marks.", "The crystals' ionisation energies in HSE06, one-shot or self-consistent, against 9 from photoemission on oxides and GaN: 7% off on average (our mark is 10%), and 3 are too large in size; the changes between them are 71% off (mark 50%), and 24 of 27 go the right way. This missed our marks.", "A search with twice the effort, from another seed, found a lower form, by over 0.02 J/m², in 3 of 34 films with an ending or moved ions that keep their phase. The largest gain was 0.09 J/m², or 8% of their mean surface energy.", "The records give the forms so found, but a film with no such start may have missed as much.", "With hydrogen on the faces, the levels depend on which of several nearly tied arrangements is lowest. In 33 of our first 94 watered films with several forms, those within 0.1 eV of each other differed by over 0.5 eV in the vacuum's step, and by up to 1.9 eV, or 30% of an ionisation energy.", "In PBEsol, Quantum ESPRESSO's energies for each area differ from VASP's by 1.1% on average, in 82 of our bare films.", "On average over the 348 of our bare HfO2 films that had both, one-shot HSE06 differs from self-consistent HSE06 by 0.3% in the energy for each area, +0.05 eV (+0.6%) in the ionisation energy and +0.13 eV (+2.5%) in the gap.", "Another code, our DFT code, with its own PAW files, puts the polar, antipolar and tetragonal crystals' r²SCAN+rVV10 energies over the monoclinic's within 2.1 meV per cation of VASP's, and within 3.5%."], "doubts": ["Some of these results are doubtful; see the notes after them."], "thickness_at_the_crystal's_density_nm": 1.51, "r²SCAN+rVV10_phase": "Of the 42 bonds that its middle has as cut, it has broken 2, and it has made 4 new. As vectors they lie 0.59 Å from the crystal's. The coordination there is 6.7. So it has left its phase, as it was cut. Of the compound's crystals that we calculated, each turned and strained to fit, the nearest to its middle is monoclinic (P2₁/c), with the atoms a root-mean-square 0.12 Å off, and the next is tetragonal (P4₂/nmc), at 0.38 Å.", "energies": {"about": "The film's energy over that of its crystal and the gases, for the area of its two faces, so it's their mean. The cell takes up 4 H2O, as free molecules at 0 K.", "excess_energy_J_per_m2": {"r²SCAN+rVV10": -0.117, "r²SCAN": -0.2, "PBEsol": -0.234, "LDA": -0.605, "one-shot HSE06": -0.14, "HSE06": -0.15}, "the_compound's_usual_phase": "monoclinic (P2₁/c)", "the_film's_energy_over_that_phase's_crystal_and_the_gases_meV_per_cation": {"r²SCAN+rVV10": 12.9, "r²SCAN": 7.2, "PBEsol": -3.7, "LDA": -116.2, "one-shot HSE06": 33.6, "HSE06": 31.6}, "its_own_crystal's_part_of_that_meV_per_cation": {"r²SCAN+rVV10": 44.8, "r²SCAN": 61.7, "PBEsol": 60.0, "LDA": 48.6, "one-shot HSE06": 71.9, "HSE06": 72.4}, "coverage": "7.63 × (H2O taken up) per nm²", "energy_of_the_change_from_the_bare_film_eV": {"for": "each (H2O taken up)", "r²SCAN+rVV10": -1.642, "r²SCAN": -1.447, "PBEsol": -1.416, "LDA": -1.975, "one-shot HSE06": -1.245, "HSE06": -1.248, "methods_agree_on_the_sign": "yes"}}, "r²SCAN+rVV10_stress": {"about": "The film's stress beyond its crystal's, as the mean of its two faces. It's positive where a face would shrink, and x is along the cell's first axis.", "excess_stress_N_per_m": {"xx": -7.31, "yy": -7.99, "xy": 0.1}}, "r²SCAN+rVV10_polarisation": {"the_crystal's_bound_charge_by_formal_charges": "0.91 e on each face of the cell (56 μC/cm²), positive on the bottom"}, "levels_eV": {"the_top's_vacuum_over_the_bottom's": {"r²SCAN+rVV10": 0.45, "r²SCAN": 0.45, "PBEsol": 0.45, "LDA": 0.45, "HSE06": 0.46}, "about_the_edges": "Against the vacuum beside each face. The film's own edges are its last filled and first empty levels, wherever in the film they lie.", "the_film's_own_edges": {"r²SCAN+rVV10": {"top": {"ionisation_energy": 5.34, "electron_affinity": 1.04}, "bottom": {"ionisation_energy": 4.89, "electron_affinity": 0.6}, "gap": 4.29}, "one-shot HSE06": {"top": {"ionisation_energy": 6.08, "electron_affinity": 1.08}, "bottom": {"ionisation_energy": 5.63, "electron_affinity": 0.63}, "gap": 5.0}, "HSE06": {"top": {"ionisation_energy": 6.03, "electron_affinity": 1.09}, "bottom": {"ionisation_energy": 5.57, "electron_affinity": 0.64}, "gap": 4.93}}}, "r²SCAN+rVV10_structure": {"about": "Coordinations are Hoppe's effective ones, with their weighted bond lengths. An anion's charge is Bader's, with its hydrogens'. A face's anions are those down to 1.2 Å under its outer layer of cations.", "space_group_within_0.05_A": "P1", "its_cut_leaves_two_like_faces": false, "the_crystal": {"coordination": 6.8, "bond_A": 2.131, "bader_charge_e": 2.66, "anions": ["4 O on 3 cations at 2.10 Å, -1.32 e", "4 O on 4 cations at 2.17 Å, -1.34 e"]}, "layers_of_cations_from_the_top": {"coordination": [6.7, 6.7, 6.7, 6.7, 6.7, 6.7], "bond_A": [2.117, 2.11, 2.108, 2.108, 2.111, 2.116], "bader_charge_e": [2.67, 2.65, 2.65, 2.65, 2.66, 2.68]}, "spacings_between_them_A": [2.777, 2.321, 2.807, 2.326, 2.765], "their_changes_from_the_crystal's_percent": [10.3, -7.9, 11.4, -7.7, 9.7], "each_face's_anions_and_any_foreign_ones_inside": {"top": ["2 O on 3 cations at 2.07 Å, -1.29 e", "4 OH on 2 cations at 2.18 Å, -0.69 e"], "bottom": ["2 O on 3 cations at 2.08 Å, -1.29 e", "4 OH on 2 cations at 2.18 Å, -0.69 e"]}, "cell_A": [[5.015, 0.0, 0.0], [0.0, 5.225, 0.0], [0.0, 0.0, 31.3]], "fractional_positions": {"H": "0.9986 0.4678 0.7768; 0.4778 0.4963 0.7622; 0.7716 0.8097 0.7499; 0.2973 0.1881 0.7438; 0.1839 0.3029 0.2554; 0.8171 0.8028 0.2554; 0.4880 0.0200 0.2232; 0.5128 0.5200 0.2232", "O": "0.0691 0.4278 0.7491; 0.9217 0.9291 0.7469; 0.5566 0.5623 0.7364; 0.4327 0.0640 0.7350; 0.9535 0.5416 0.6719; 0.0400 0.0445 0.6701; 0.4586 0.7859 0.6552; 0.5407 0.2851 0.6544; 0.0030 0.3195 0.5886; 0.9975 0.8184 0.5886; 0.5034 0.8464 0.5740; 0.4980 0.3472 0.5738; 0.0599 0.8962 0.5088; 0.9415 0.3957 0.5087; 0.5599 0.1001 0.4900; 0.4409 0.6001 0.4900; 0.9982 0.6489 0.4248; 0.0027 0.1489 0.4247; 0.4979 0.1784 0.4103; 0.5031 0.6784 0.4102; 0.0370 0.7076 0.3440; 0.9641 0.2076 0.3439; 0.5383 0.9627 0.3279; 0.4627 0.4626 0.3278; 0.0608 0.4394 0.2640; 0.9402 0.9393 0.2640; 0.4316 0.0831 0.2505; 0.5693 0.5831 0.2505", "Hf": "0.2104 0.7494 0.7073; 0.7772 0.2374 0.7070; 0.7134 0.5802 0.6187; 0.2868 0.0795 0.6181; 0.7887 0.0864 0.5443; 0.2119 0.5861 0.5442; 0.2885 0.9104 0.4546; 0.7125 0.4104 0.4545; 0.2158 0.4171 0.3802; 0.7852 0.9171 0.3802; 0.2771 0.7607 0.2919; 0.7239 0.2607 0.2919"}}, "notes_on_the_results": {"doubts": ["The first empty level of the film lies so near the vacuum's that it may be a state of the vacuum.", "This film has left the phase that it was cut from, so its values are those of the lowest form that was found, and its energy for each area isn't that phase's surface energy. ", "The bare film leaves this phase, so the energy of the change from it includes that, and is only rough. "]}, "run_times": ["a crystal's r²SCAN+rVV10 relaxation in VASP, with steps from PET-MAD, 6 runs (12 atoms): 264 to 519 s each on 8 vCPUs (AMD EPYC).", "a search of the faces with the learned potential PET-MAD, 5 runs (36 to 48 atoms): 380 to 713 s each on 16 vCPUs (AMD EPYC, Intel Xeon).", "a film's r²SCAN+rVV10 relaxation in VASP, with steps from PET-MAD, 23 runs (36 to 48 atoms): 442 to 3,911 s each on 16 vCPUs (AMD EPYC, Intel Xeon).", "relaxations with the learned potential PET-MAD, 3 runs (36 to 48 atoms): 45 to 85 s each on 8 vCPUs (AMD EPYC, Intel Xeon).", "a film's single points in VASP, in r²SCAN+rVV10, r²SCAN, PBEsol and the LDA, with Bader's charges by critic2, 2 runs (36 to 48 atoms): 592 to 631 s each on 16 vCPUs (AMD EPYC).", "a film's one-shot HSE06 single point in VASP, after one in r²SCAN+rVV10, 2 runs (36 to 48 atoms): 302 to 410 s each on 16 vCPUs (AMD EPYC).", "a film's HSE06 single point in VASP, after one in r²SCAN+rVV10, 2 runs (36 to 48 atoms): 1,267 to 2,898 s each on 32 vCPUs (AMD EPYC).", "a crystal's single points in VASP, in r²SCAN+rVV10, r²SCAN, PBEsol and the LDA, with Bader's charges by critic2, 2 runs (12 atoms): 144 to 257 s each on 8 vCPUs (AMD EPYC).", "a crystal's one-shot HSE06 single point in VASP, after one in r²SCAN+rVV10, 3 runs (12 atoms): 109 to 135 s each on 8 vCPUs (AMD EPYC).", "a crystal's HSE06 single point in VASP, after one in r²SCAN+rVV10 (12 atoms): 427 s on 16 vCPUs (AMD EPYC).", "a crystal's HSE06 single point in VASP, after one in r²SCAN+rVV10, 2 runs (12 atoms): 583 to 599 s each on 32 vCPUs (AMD EPYC).", "a crystal's r²SCAN+rVV10 relaxation in VASP, with steps from PET-MAD, 3 runs (12 to 24 atoms): 415 to 482 s each on 16 vCPUs (AMD EPYC).", "a crystal's single points in VASP, in r²SCAN+rVV10, r²SCAN, PBEsol and the LDA, with Bader's charges by critic2 (12 atoms): 176 s on 16 vCPUs (AMD EPYC).", "a film's relaxation in VASP, with steps from PET-MAD, with no result: 3,354 s on 16 vCPUs (Intel Xeon).", "a molecule's r²SCAN+rVV10 relaxation in VASP, and its single points in the other functionals (3 atoms): 457 s on 16 vCPUs (AMD EPYC)."]}